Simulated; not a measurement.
{"formula": "Ca2RuAl3", "space_group": "R-3m", "property": "relaxed structure and formation energy", "method": {"name": "r²SCAN", "program": "dft", "known_error": "On alloys and other crystals with few anions or none in our tests, it missed measured formation enthalpies by 0.05 eV per atom and volumes by 1.5% on average. Its competing phases and elements may have used any of our builds. Put on one zero, their energies agreed within 0.13 meV per atom in nine of ten, but about one magnetic run in fifty ended in another state."}, "notes": ["A learned potential took the relaxation's first steps, and DFT finished it. No distortion of lower symmetry was looked for, except any that an order of spins or orbitals brings, so the crystal may be unstable against one.", "The hull is built from a list of measured and predicted phases of these elements, in the same method. Most of those were relaxed by a learned potential and then loosely by DFT, which in a few left the potential's cell as it was.", "In our tests the cohesive energies of 22 transition metals missed by 0.4 eV per atom on average, and a compound carries its elements' errors in proportion.", "The states at the Fermi level are averaged over about 0.1 eV.", "The formation energy is relative to fcc Ca, hcp Ru and fcc Al.", "Our list of phases has no other structure of this formula, so none was compared.", "The calculation leaves out spin–orbit coupling, which is strong on Ru, and can change or remove the moments, and with them the order and any gap."], "caution": "Some of these results are doubtful; see the notes after them.", "values": {"formation_energy_eV_per_atom": -0.383, "energy_above_hull_meV_per_atom": 107, "cohesive_energy_eV_per_atom": 3.92, "band_gap_eV": 0.0, "states_at_fermi_level_per_eV_per_atom": 0.62, "unenhanced_sommerfeld_coefficient_mJ_per_K2_per_mol_of_atoms": 1.45, "density_g_per_cm3": 3.7, "volume_Å3_per_atom": 19.61, "magnetic_order": "ferromagnetic", "kind_of_order_is_decided_in_this_method": true, "net_moment_μB_per_formula_unit": 0.5, "dimensions_of_bonding": 3, "is_polar": false, "nearest_neighbours_Å": {"Ru–Al": 2.72, "Ca–Al": 3.15}, "neighbours": {"Ca": "9 Al (3 at 3.15 and 6 at 3.25 Å), 3 Ru at 3.25 Å and 4 Ca at 3.37 Å", "Ru": "6 Al at 2.72 Å and 6 Ca at 3.25 Å [icosahedron]", "Al": "2 Ru at 2.72 Å, 4 Al at 2.78 Å and 6 Ca (2 at 3.15 and 4 at 3.25 Å) [icosahedron]"}, "lowest_mixture_of_other_formulas": [{"formula": "RuAl2", "space_group": "Fddd", "share_of_atoms": 0.5, "formation_energy_eV_per_atom": -0.769, "structure_is_from": "the Materials Project"}, {"formula": "Ca8Al3", "space_group": "P-1", "share_of_atoms": 0.393, "formation_energy_eV_per_atom": -0.185, "structure_is_from": "the Materials Project"}, {"formula": "Ca4Al5", "space_group": "P6_3/mmc", "share_of_atoms": 0.107, "formation_energy_eV_per_atom": -0.315, "structure_is_by_analogy": true}], "energy_above_that_mixture_meV_per_atom": 107}, "structure": {"cell": {"a": 5.559, "c": 13.191}, "sites": [["Ca", "6c", 0, 0, 0.3723], ["Ru", "3a", 0, 0, 0], ["Al", "9d", 0.5, 0, 0.5]], "relaxed_in": "r²SCAN", "before_relaxation": {"source": "a calculated one from the Alexandria database", "space_group": "R-3m", "cell": {"a": 5.577, "c": 13.252}, "sites": [["Ca", "6c", 0, 0, 0.3723], ["Ru", "3a", 0, 0, 0], ["Al", "9d", 0.5, 0, 0.5]]}}, "notes_on_the_results": {"notes": ["DFT often gives a metal weak moments that the real one lacks, so this one's may not be real."]}, "run_times": {"relaxation_and_ground_state": ["The learned potential PET-MAD, first guess at the structure, which DFT may not use (6 atoms): 10 s on 4 vCPUs (AMD EPYC).", "r²SCAN single point, 9 runs: from 6 s (6 atoms, 400 k-points, light settings) to 31 s (6 atoms, 9×9×9 k-mesh, spin-polarised) on 4 vCPUs (Intel Xeon), summing to 1.9 min.", "r²SCAN single point, 2 runs (12 atoms, spin-polarised, light settings): 12 s (216 k-points) and 14 s (200 k-points) on 16 vCPUs (Intel Xeon).", "r²SCAN relaxation (6 atoms, 7×7×7 k-mesh, 5 steps): 13 s on 4 vCPUs (Intel Xeon).", "r²SCAN relaxation (6 atoms, 9×9×9 k-mesh, spin-polarised, 4 steps): 23 s on 16 vCPUs (Intel Xeon).", "r²SCAN single point with band energies (6 atoms, 9×9×9 k-mesh, bands at 189 k-points, spin-polarised): 17 s on 16 vCPUs (Intel Xeon).", "Together these used 27 vCPU-minutes."]}}